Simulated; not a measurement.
{"formula": "CsPbI2Br", "space_group": "Pnma", "property": "relaxed structure and ground state", "method": {"name": "rVV10", "program": "VASP 6.6.1", "in_general": "The crystal is relaxed with density functional theory in VASP, a plane-wave PAW code, using rVV10, a nonlocal van der Waals functional, with spin. DFT starts from a learned potential's guess (PET-MAD or PET-OMat) where that lies near the starting structure, and from the starting structure too where the guess goes far. A few collinear magnetic orders are tried wherever a moment survives, and the relaxation keeps the starting symmetry unless such an order lowers it. All this is at 0 K, for perfectly ordered crystals, without zero-point energy, spin–orbit coupling or a Hubbard U. VASP gives the energies, forces and stresses, and our own optimiser moves the atoms and the cell, with the stress corrected for the finite cutoff.", "caveats": ["Spin–orbit coupling, which is left out, may narrow this gap. In our tests on 186 insulators with lead, pooled over methods from PBE and r²SCAN to hybrids and G₀W₀, it took 0.3 eV off the gap in the median, and up to 1.4.", "The real perovskite has I and Br mixed. This is an ordered model of it."]}, "structure": {"cell": {"a": 9.15, "b": 11.714, "c": 8.432}, "sites": [["Cs", "4c", 0.0937, 0.25, 0.4966], ["Pb", "4a", 0, 0, 0], ["I", "8d", 0.1948, 0.5524, 0.6848], ["Br", "4c", 0.4792, 0.25, 0.5968]], "relaxed_in": "rVV10", "starting_structure": "a guess, made by putting Br on a third of the I sites of the black orthorhombic CsPbI3 from the Crystallography Open Database", "before_relaxation": {"space_group": "Pnma", "cell": {"a": 8.708, "b": 12.264, "c": 8.427}, "sites": [["Cs", "4c", 0.0616, 0.25, 0.4799], ["Pb", "4a", 0, 0, 0], ["I", "8d", 0.1987, 0.5327, 0.6955], ["Br", "4c", 0.497, 0.25, 0.5646]]}}, "values": {"volume_Å3_per_atom": 45.19, "density_g_per_cm3": 4.95, "formation_energy_eV_per_atom": -1.127, "band_gap_eV": 1.88, "least_direct_gap_eV": 1.88, "magnetic_order": "none"}, "notes_on_the_results": {"notes": ["Relaxed CsPbI₂Br: space group Pnma, 20 atoms in the primitive cell, 45.19 Å³ per atom, 4.95 g/cm³", "Neighbours: Cs has 2 Br at 3.59 and 3.63 Å and 6 I (2 at 3.83, 2 at 3.99 and 2 at 4.00 Å). Pb has 2 Br at 3.05 Å and 4 I at 3.26 Å [PbBr₂I₄ octahedron]. I has 2 Pb at 3.26 Å (145° apart) and 3 Cs (1 at 3.83, 1 at 3.99 and 1 at 4.00 Å). Br has 2 Pb at 3.05 Å (148° apart) and 2 Cs at 3.59 and 3.63 Å.", "DFT ends in this structure both from the starting structure and from a learned potential's guess.", "Formation energy: −1.127 eV per atom, from bcc Cs (space group Im-3m), fcc Pb (space group Fm-3m), solid I₂ (space group Cmce) and solid Br₂ (space group Cmce).", "Magnetism: no moments survive from a start with parallel spins.", "Band gap (rVV10): 1.88 eV, direct, at Γ. Spin–orbit coupling, which is left out, may narrow this gap. In our tests on 186 insulators with lead, pooled over methods from PBE and r²SCAN to hybrids and G₀W₀, it took 0.3 eV off the gap in the median, and up to 1.4."]}, "run_times": {"this_calculation": ["The learned potential PET-MAD, first guess at the structure, which DFT may not use (20 atoms): 11 s on 4 vCPUs (AMD EPYC).", "VASP, rVV10 single point, 2 runs (20 atoms, 8 k-points, spin-polarised, light settings): 2.0 to 2.1 min each on 32 vCPUs (AMD EPYC).", "The learned potential PET-OMat, finite-difference Hessian to precondition DFT's relaxation, 3 runs (20 atoms): 8 to 9 s each on 4 vCPUs (AMD EPYC), summing to 25 s.", "VASP, rVV10 relaxation, 3 runs (20 atoms): from 8.6 min (24 k-points, 3 steps) to 10 min (4 k-points, 9 steps) on 32 vCPUs (AMD EPYC), summing to 29 min.", "VASP, rVV10 single point with band energies (20 atoms, 18 k-points, bands at 51 k-points): 7.1 min on 32 vCPUs (Intel Xeon).", "Together these used 22 vCPU-hours."]}}